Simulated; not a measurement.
{"formula": "Ba2BN2F", "space_group": "Pnma", "property": "Seebeck coefficient against doping and temperature", "of": {"carriers": "holes"}, "method": {"name": "Boltzmann equation at a constant relaxation time, on r²SCAN's bands with spin–orbit coupling", "program": "The DFT code and BoltzTraP2 26.3.1", "known_error": "In our only tests with gaps over 1 eV in r²SCAN, on three oxides and TiCoSb, whose gaps reach 2.2 eV, it fell short of all 14 measured coefficients, typically by a third. Our checks add no k-points between the lines that a note describes, so a value can occasionally be off by several times what they show, above all where many bands cross near an edge, as in a supercell."}, "notes": ["Each mass is that of one parabolic band with as many holes and the same conductivity or Seebeck coefficient.", "While one sign of carrier conducts, the coefficient depends on how the relaxation time changes with energy, and not on its length. The second set of values has scattering in proportion to the density of states, which in doped crystals missed measurements by more, nearly always falling short, and sometimes had the wrong sign.", "Doping only moves the Fermi level in the static crystal's bands, which is crude at 10²¹ per cm³. Phonon drag and polarons are left out, and whether the crystal can be so doped or so heated isn't calculated.", "The remaining notes are on the crystal's structure and ground state.", "The gap in r²SCAN is typically 20 to 30% too narrow, by our tests."], "caution": "Some of these results are doubtful; see the notes after them.", "values": {"net_doping_per_cm3": [1e+18, 1e+19, 1e+20, 1e+21], "seebeck_coefficient_microvolt_per_K": {"300 K": [612, 415, 226, 93], "600 K": [728, 530, 335, 161], "900 K": [790, 591, 394, 205]}, "seebeck_coefficient_with_scattering_by_density_of_states_microvolt_per_K": {"300 K": [546, 348, 161, 11], "600 K": [645, 447, 251, 73], "900 K": [709, 511, 314, 126]}, "seebeck_coefficient_by_axis_microvolt_per_K": {"a": {"300 K": [618, 421, 232, 102], "600 K": [739, 540, 345, 170], "900 K": [798, 599, 402, 212]}, "b": {"300 K": [608, 410, 221, 78], "600 K": [715, 517, 321, 146], "900 K": [777, 579, 382, 194]}, "c": {"300 K": [577, 380, 200, 171], "600 K": [751, 553, 361, 193], "900 K": [808, 610, 413, 221]}}, "conductivity_over_relaxation_time_1e18_per_ohm_m_s": {"300 K": [0.016, 0.16, 1.5, 11], "600 K": [0.011, 0.11, 1.0, 8.4], "900 K": [0.0074, 0.073, 0.72, 6.4]}, "conductivity_over_relaxation_time_by_axis_1e18_per_ohm_m_s": {"a": {"300 K": [0.023, 0.23, 2.2, 18], "600 K": [0.017, 0.17, 1.6, 14], "900 K": [0.012, 0.12, 1.2, 11]}, "b": {"300 K": [0.023, 0.22, 2.2, 15], "600 K": [0.014, 0.14, 1.4, 11], "900 K": [0.0092, 0.092, 0.9, 7.7]}, "c": {"300 K": [0.0014, 0.014, 0.12, 0.86], "600 K": [0.00092, 0.0092, 0.09, 0.82], "900 K": [0.00071, 0.0071, 0.07, 0.65]}}, "fermi_level_below_the_valence_band_top_eV": {"300 K": [-0.12, -0.06, 0.01, 0.11], "600 K": [-0.31, -0.19, -0.07, 0.07], "900 K": [-0.54, -0.36, -0.18, 0.01]}, "conductivity_mass_in_electron_masses": {"300 K": [1.8, 1.8, 1.9, 2.5], "600 K": [2.7, 2.7, 2.7, 3.3], "900 K": [3.8, 3.8, 3.9, 4.4]}, "seebeck_mass_in_electron_masses": {"300 K": [2.5, 2.5, 2.6, 3.3], "600 K": [3.1, 3.1, 3.1, 3.4], "900 K": [3.3, 3.3, 3.3, 3.4]}, "highest_power_factor_over_relaxation_time_1e10_W_per_m_K2_s": {"300 K": 9.7, "600 K": 22, "900 K": 27}, "doping_at_that_power_factor_per_cm3": {"300 K": 1e+21, "600 K": 1e+21, "900 K": 1e+21}, "seebeck_coefficient_at_that_power_factor_microvolt_per_K": {"300 K": 93, "600 K": 161, "900 K": 205}, "with_a_coefficient_of_at_least_100_microvolt_per_K": {"highest_power_factor_over_relaxation_time_1e10_W_per_m_K2_s": {"300 K": 9.5}, "doping_at_that_power_factor_per_cm3": {"300 K": 8e+20}, "seebeck_coefficient_at_that_power_factor_microvolt_per_K": {"300 K": 101}}, "gap_of_these_bands_eV": 2.98}, "structure": {"cell": {"a": 10.607, "b": 4.192, "c": 10.536}, "sites": [["Ba", "4c", 0.0287, 0.25, 0.1654], ["Ba", "4c", 0.1777, 0.25, 0.5144], ["B", "4c", 0.2226, 0.25, 0.8299], ["N", "4c", 0.1422, 0.25, 0.9293], ["N", "4c", 0.3111, 0.25, 0.7397], ["F", "4c", 0.4495, 0.25, 0.0949]], "relaxed_in": "r²SCAN", "starting_structure": "a guess, made by putting other elements into another crystal's structure, and relaxing or resizing it with learned potentials"}, "ground_state": {"method": "r²SCAN", "program": "dft", "energy_above_hull_meV_per_atom": 0, "magnetic_order": "none"}, "notes_on_the_results": {"notes": ["The bands have a gap of 2.98 eV, against a gap of 2.97 eV without spin–orbit coupling.", "Within 0.3 eV of their top, the valence bands have maxima at Γ (one valley), at the zone-boundary point k = (0, 0, 0.5) (one valley, 0.03 eV lower), at the zone-boundary point k = (0, 0.5, 0) (one valley, shared by 2 bands, 0.14 eV lower), at a point near k = (0.5, 0.21, 0) (2 valleys, 0.15 eV lower) and further off at other points. Here k is in the reciprocal axes of the conventional cell. Valleys with a barrier of under 15 meV between them count as one. Where two bands cross, the interpolation can make the crossing look like a valley.", "The sums count the calculated bands' states within 1.2 eV of the band edges, with BoltzTraP2's limit on the Fermi function's argument (fd._FD_XMAX) set to 60. For the second set, our script finds the mean squared velocity at each energy in bins of 0.005 meV, on up to eight randomly shifted k-meshes.", "BoltzTraP2 interpolated the bands from 477 k-points that symmetry leaves distinct, and misses further points near the edges by about 1 meV. The crystal's lattice planes lie up to 10.6 Å apart, so each k-point near a band edge was put on a line of 16 across the zone, at right angles to those planes. As a check, the sums were repeated with lines of half as many, and with a Fourier series that is smoother from one line to the next, each time with other random shifts. That changes the given tables of Seebeck coefficients and conductivities by 3% or less, with a coefficient's size taken as at least 86 μV/K and at most 500.", "The values without an axis are for grains of all orientations side by side. It can conduct under 5% as well along c as it does at best, so the coefficient there is of little use.", "The highest power factor is sought among the dopings of 10¹⁷ to 10²¹ per cm³ that give the coefficient the carriers' own sign, and leave the Fermi level within 0.5 eV of the gap. At 300, 600 and 900 K it is still rising at one of those limits. At 300 K its coefficient is under 100 μV/K in size, so the carriers' own conduction of heat would leave a poor thermoelectric."]}, "run_times": {"this_property": ["r²SCAN+SOC single point with band energies, 3 runs (24 atoms, 24 k-points): from 40 s (bands at 24 k-points) to 1.9 min (bands at 90 k-points) on 16 vCPUs (Intel Xeon), summing to 3.4 min.", "r²SCAN+SOC single point with band energies, 2 runs (24 atoms, 24 k-points, bands at 180 k-points): 4.4 to 12 min each on 16 vCPUs (Intel Xeon).", "BoltzTraP2, band interpolation and Boltzmann transport, 3 runs (24 atoms, 14 bands): from 10 s to 11 s (both of those: 477 irreducible k-points) on 4 vCPUs (AMD EPYC), summing to 32 s.", "BoltzTraP2, band interpolation and search for valleys (24 atoms, 14 bands, 123 irreducible k-points): 2 s on 4 vCPUs (AMD EPYC).", "Together these used 5.3 vCPU-hours."]}}